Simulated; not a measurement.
{"formula": "CaCrCuAs2", "space_group": "I-4m2", "property": "magnetic ground state among collinear orders", "method": {"name": "r²SCAN", "program": "dft", "known_error": "On metals of V to Ni other than oxides and halides in our tests, it told rightly whether a magnet has a net moment or is an antiferromagnet in 82 of 96, made strong magnets' net moments 14% too large on average, and gave moments to 13 of 22 that have no magnetic order. Its competing phases and elements may have used any of our builds. Put on one zero, their energies agreed within 0.13 meV per atom in nine of ten, but about one magnetic run in fifty ended in another state."}, "notes": ["The moments are spins alone, and a site's is that within a sphere whose radius is about 0.4 of its atom's shortest bond.", "The polarisation is averaged over about 0.1 eV.", "r²SCAN puts the magnetic metals Cr, Fe and Co too low in energy beside many of their compounds, so one that has been made can seem unstable, most of all where that element is among its competing phases.", "In our tests r²SCAN made most magnetic metals' net moments too large, a few by over half. A weak moment can be several times too large, and even a large one may not be real."], "caution": "Some of these results are doubtful; see the notes after them.", "values": {"magnetic_order": "ferromagnetic", "kind_of_order_is_decided_in_this_method": false, "net_moment_μB_per_formula_unit": 3.0, "magnetisation_T": 0.37, "site_moments_μB": {"Cr": 3.0, "Cu": -0.04, "As": -0.14}, "spin_polarisation_at_fermi_level_percent": 97, "whole_band_gap_of_the_insulating_spin_eV": 0.48, "list_of_orders": [{"order": "parallel spins", "energy_meV_per_magnetic_atom": 0}, {"order": "spins opposed in none of the Cr–Cr pairs at 3.99 Å and half at 6.65 Å", "energy_meV_per_magnetic_atom": 4.9}, {"order": "spins opposed in none of the Cr–Cr pairs at 3.99 Å and all at 6.65 Å", "energy_meV_per_magnetic_atom": 16.1}, {"order": "spins opposed in half of the Cr–Cr pairs at 3.99 Å and half at 6.65 Å", "energy_meV_per_magnetic_atom": 153}, {"order": "spins opposed in all of the Cr–Cr pairs at 3.99 Å and half at 6.65 Å", "energy_meV_per_magnetic_atom": 412}]}, "structure": {"cell": {"a": 3.986, "c": 12.037}, "sites": [["Ca", "2a", 0, 0, 0], ["Cr", "2c", 0, 0.5, 0.25], ["Cu", "2d", 0, 0.5, 0.75], ["As", "4e", 0, 0, 0.3694]], "relaxed_in": "r²SCAN", "starting_structure": "a guess, made by putting other elements into a known structure and scaling its cell"}, "ground_state": {"method": "r²SCAN", "program": "dft", "energy_above_hull_meV_per_atom": 124}, "notes_on_the_results": {"notes": ["By their coarse meshes of k-points, the list's energies can be several meV off.", "The magnetic order is undecided, since the lowest states are too close to rank with confidence. One of them has opposed spins and no net moment, and the values are for another.", "This is the lowest state found from five collinear starts. The list's distances and energies, per Cr, are from rougher runs with fewer k-points, on the structure relaxed from parallel spins. With the two compared states relaxed and with the full k-points, the best other state lies 2.5 meV per Cr higher. The best other state turns over less often than the simplest orders do, as with two layers up and two down, or unevenly, as with one spin in four. Against parallel spins, the lowest of the simplest lies at +16.9 meV per Cr with the full k-points.", "It is a half-metal, with its gap in the minority spin."]}}